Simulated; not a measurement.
{"formula": "Ca2ZnSbP", "space_group": "P2_1/m", "property": "electronic permittivity and Born charges", "method": {"name": "HSE06 perturbation theory, with the ions held, on the structure from r²SCAN+rVV10", "program": "dft", "known_error": "In our tests of HSE06 on 19 crystals without moments, the electronic permittivity was typically 2% from the measured one, and at worst 35% too low."}, "notes": ["The indices and the reflectance, at normal incidence, hold well below the gap and above the vibrations, and the polarisability is by Clausius and Mossotti's relation. A single permittivity is a mean over directions, and the single index and the reflectance follow from the mean electronic permittivity. The principal indices are listed lowest first, and the birefringence is their spread.", "Tensors have x along a and y in the plane of a and b, and a Born tensor is that of the atom at its site's listed position, with a row for each direction of the field. An element's sites are numbered in the structure's order.", "The structure's stability wasn't tested in HSE06.", "The values leave out spin–orbit coupling.", "The remaining notes are on the crystal's structure and ground state.", "Without spin–orbit coupling, a narrow gap in r²SCAN+rVV10 of a compound of Sb, Te, Hg or Tl can be too wide as well as too narrow."], "caution": "Some of these results are doubtful; see the notes after them.", "values": {"electronic_permittivity": 9.0, "refractive_index": 3.0, "principal_refractive_indices": [2.753, 3.03, 3.202], "birefringence": 0.449, "reflectance_below_the_gap": 0.25, "electronic_polarisability_Å3_per_formula_unit": 22.8, "electronic_permittivity_tensor": [[8.98, 0, 0.53], [0, 10.2, 0], [0.53, 0, 7.78]], "born_charges_e": [{"site": "Ca1", "mean": 2.28, "tensor": [[2.17, 0, 0.07], [0, 2.29, 0], [-0.07, 0, 2.39]]}, {"site": "Ca2", "mean": 2.42, "tensor": [[2.37, 0, 0.06], [0, 2.26, 0], [0.15, 0, 2.64]]}, {"site": "Zn", "mean": 1.38, "tensor": [[1.74, 0, 0.57], [0, 2.25, 0], [0.51, 0, 0.14]]}, {"site": "Sb", "mean": -2.88, "tensor": [[-2.56, 0, -0.24], [0, -3.81, 0], [-0.24, 0, -2.27]]}, {"site": "P", "mean": -3.2, "tensor": [[-3.72, 0, -0.46], [0, -2.99, 0], [-0.35, 0, -2.9]]}]}, "structure": {"cell": {"a": 7.346, "b": 4.26, "c": 8.745, "beta": 106.33}, "sites": [["Ca", "2e", 0.1788, 0.25, 0.3925], ["Ca", "2e", 0.2184, 0.25, 0.9718], ["Zn", "2e", 0.5114, 0.25, 0.734], ["Sb", "2e", 0.7028, 0.25, 0.3032], ["P", "2e", 0.8297, 0.25, 0.8224]], "relaxed_in": "r²SCAN+rVV10", "starting_structure": "a calculated one from the Alexandria database"}, "ground_state": {"method": "r²SCAN+rVV10", "program": "dft", "energy_above_hull_meV_per_atom": 44, "magnetic_order": "none"}, "notes_on_the_results": {"notes": ["Where the gap without exact exchange is narrow or closed, as it is here, HSE06's electronic permittivity can be far off."]}, "run_times": {"this_property": ["HSE06 single point (10 atoms, 32 k-points): 23 s on 16 vCPUs (Intel Xeon).", "HSE06 DFPT permittivity and Born charges with their ground state (10 atoms, 32 k-points, 1,344-point k-mesh for the field's response in a reduced basis, 2,880-point k-mesh for the sum of the electric susceptibility, 12-point k-mesh for the exact exchange in that response): 57 min on 32 vCPUs (Intel Xeon).", "Together these used 30 vCPU-hours."]}}